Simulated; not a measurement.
{"formula": "Bi2AsS", "space_group": "R-3m", "property": "Bader charges", "method": {"name": "r²SCAN+rVV10, with Bader's analysis of the density", "program": "our DFT code", "known_error": "In our tests on over 100 crystals, our DFT code's and VASP's mean charges of an element differed by 0.01 e in the median, and by about 0.3 e at most, in perchlorates, where our DFT code's match a calculation with all the electrons."}, "notes": ["A Bader charge is not an oxidation state: in a salt it's usually smaller, and in an alloy it also counts how the atoms share the space.", "Our own script averages the atoms' charges, and gives any maximum of the density on a bond between two like atoms of a non-metal or metalloid to those atoms.", "Electrons between the atoms, as in an electride, count as an atom's unless the density has a maximum there.", "The values leave out spin–orbit coupling."], "caution": "The crystal's structure or ground state is in some doubt; see the notes after the results.", "values": {"mean_charges_e": {"Bi": 0.82, "As": -0.73, "S": -0.9}, "mean_basin_volumes_Å3": {"Bi": 25.7, "As": 26.1, "S": 25.6}}, "structure": {"cell": {"a": 4.014, "c": 22.193}, "sites": [["Bi", "6c", 0, 0, 0.2511], ["As", "3a", 0, 0, 0], ["S", "3b", 0, 0, 0.5]], "relaxed_in": "r²SCAN+rVV10", "starting_structure": "a calculated one from the Alexandria database"}, "ground_state": {"method": "r²SCAN+rVV10", "program": "our DFT code", "energy_above_hull_meV_per_atom": 130, "magnetic_order": "none"}, "notes_on_the_results": {"notes": ["The remaining notes are on the crystal's structure and ground state.", "Started from a learned potential's guess instead, DFT relaxes the crystal into another form, with space group R-3m and 25.74 Å³ per atom, which is 7 meV per atom lower, and which the energy above the hull doesn't count."]}, "run_times": {"this_property": ["Our DFT code, r²SCAN+rVV10 single point with Bader charges (4 atoms, 2,646 k-points): 25 s on 4 vCPUs (AMD EPYC)."]}}